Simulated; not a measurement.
{"series": "CH4* → CH3* + H* on tetragonal WSi₂(112)", "what_changes": "the layer that covers the face", "about": "These values are gathered from the members' own records, and the series may have further members that aren't given here. A pair of members is compared in the methods that have both. The methods disagree on it if two put it in opposite orders, each by more than any stated margin, and it's otherwise too close to tell if one is within that margin. Signs are counted likewise. A percentage is null where the mean size is within the margin. Agreement between methods doesn't show that they're right.", "quantities": [{"quantity": "the top above the free molecule, in eV", "methods_and_checks": ["Plane-wave PAW DFT. rev-vdW-DF2 made the structures and vibrations, from starts that learned potentials proposed, and r²SCAN+rVV10, optB88-vdW and RPBE are single points on those structures. optB88-vdW is close kin to rev-vdW-DF2, so their agreement shows little. RPBE has no dispersion, so it binds large fragments too weakly, to the slab and to each other. A star marks what is adsorbed. Energies are electronic, with no zero-point energy unless they say so. PET-MAD ran with D3 dispersion. A covered cell keeps its whole layer, and no barrier to getting through that is counted. Against 15 barriers of small molecules on Ru, Rh, Ir and NiAl, derived from measurements (three are those of functionals that match molecular beams, one of them RPBE), the mean absolute error was 0.41 eV (46% of the mean size) in rev-vdW-DF2, 0.50 (55%) in r²SCAN+rVV10, 0.35 (39%) in optB88-vdW and 0.16 (18%) in RPBE. On average rev-vdW-DF2 put the 7 from the gas 0.56 eV (77%) too low, the 5 splittings on the surface 0.29 eV (31%) too low and the 3 recombinations 0.28 eV (22%) too high. In rev-vdW-DF2, 29 differences between them of over 0.2 eV (0.87 on average) were 58% off, and 86% had the right sign. So rev-vdW-DF2 missed our pass mark (0.2 eV and 25%, with differences under 50% off and 85% right in sign). RPBE met it. Trends between faces are barely tested. No measured case had a halogen, a precursor or a large ligand, or was on Mo or a silicide. That check is of clean faces. Among spectators only two values were checked, water's binding among O on Ru and CO's barrier to burning among O on Rh (with 0.44 of a layer, against the measured 0.5), and the mean absolute error was 0.18 eV (20% of the mean size) in rev-vdW-DF2, 0.33 (37%) in r²SCAN+rVV10, 0.18 (21%) in optB88-vdW and 0.27 (30%) in RPBE. These are too few for a pass."], "members": [{"member": "none", "rev-vdW-DF2": 1.28, "r²SCAN+rVV10": 1.27, "optB88-vdW": 1.35, "RPBE": 1.64}, {"member": "CH3*, 6 in the cell, or 4.8 a nm²", "rev-vdW-DF2": 2.02, "r²SCAN+rVV10": 2.08, "optB88-vdW": 2.05, "RPBE": 2.75}], "agreement": {"margin": 0.05, "all methods but RPBE": {"on_each_member's_sign": {"agree": 2, "disagree": 0}, "on_each_pair's_order": {"agree": 1, "disagree": 0}}, "all methods": {"on_each_member's_sign": {"agree": 2, "disagree": 0}, "on_each_pair's_order": {"agree": 1, "disagree": 0}}, "r²SCAN+rVV10 against rev-vdW-DF2": {"on_each_member's_sign": {"agree": 2, "disagree": 0}, "on_each_pair's_order": {"agree": 1, "disagree": 0}, "mean_difference": 0.025, "mean_absolute_difference_as_percent_of_the_mean_size": 2.1, "mean_absolute_difference_in_changes_between_members_as_percent_of_their_mean_size": 9.5}, "optB88-vdW against rev-vdW-DF2": {"on_each_member's_sign": {"agree": 2, "disagree": 0}, "on_each_pair's_order": {"agree": 1, "disagree": 0}, "mean_difference": 0.05, "mean_absolute_difference_as_percent_of_the_mean_size": 3.0, "mean_absolute_difference_in_changes_between_members_as_percent_of_their_mean_size": 5.4}, "RPBE against rev-vdW-DF2": {"on_each_member's_sign": {"agree": 2, "disagree": 0}, "on_each_pair's_order": {"agree": 1, "disagree": 0}, "mean_difference": 0.545, "mean_absolute_difference_as_percent_of_the_mean_size": 33.0, "mean_absolute_difference_in_changes_between_members_as_percent_of_their_mean_size": 50.0}}}]}